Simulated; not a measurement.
{"material": "amorphous Ta₀.₆Hf₀.₄O₂.₃ on Si", "family": "amorphous insulators on silicon, germanium and other cubic channels", "design": {"channel": "Si", "host": "Ta", "guest": "Hf", "share": 0.4, "nitrogen": 0}, "what": "one periodic stack of amorphous Ta₀.₆Hf₀.₄O₂.₃ and Si(001), with two interfaces", "formula": "Hf13Ta20O92Si88", "method": "A stack is periodic, with two abrupt interfaces on Si(001), and has no native oxide, interlayer, hydrogen or fixed charge. The insulator has just enough extra anions to take the electrons of the faces' cut bonds. The insulator was melted and quenched between the faces by the learned potential PET-MAD, with every mass set to 25 u, under restraints that keep the channel whole, its back bonds free of anions, the anions apart and the film unpolarised. Then r²SCAN relaxed it for up to about eight steps at one k-point, with the channel's inner planes held, and lined up the two sides by the potentials at their atoms. The insulator's edges are medians over 6 cells of the glass alone, which PET-MAD quenched and r²SCAN relaxed. They are from PBE0 with 1/ε∞ of exact exchange, in one snapshot of PET-MAD's zero-point and 300 K vibrations. The channel's edges are HSE06's at r²SCAN's lattice, with the valence edge raised as spin–orbit coupling raises r²SCAN's. The code is our DFT code, but for the channel's lattice and spin–orbit shift and the glass's ε∞, which are VASP's.", "check_against_measurements": {"summary": "This method failed its check, against internal photoemission from one group on 12 channels and photoemission from seven groups on silicon. Between channels, a change in the insulator's conduction edge over the channel's valence edge was 0.68 eV off (root mean square), where 0.5 was allowed and predicting no change gives 0.70. A change of insulator was 0.69 eV off for electrons, against 0.64, and 0.87 for holes, against 0.92. Without silica, both were about twice as far off as predicting no change. Against internal photoemission, the conduction edges of insulators other than silica lay 0.5 eV too low on silicon, on average, and 0.5 eV too high on germanium. Barriers for holes were 0.7 eV too high on average, and Al₂O₃'s and HfO₂'s on silicon 0.9 to 2.3 eV too high. Nine of the alloy channels weren't compared, SiGe among them. The channel's gap, which the barrier for electrons subtracts, is unchecked, as are the density, the permittivity and the bonds.", "properties": {}}, "caveats": ["The potential feels no long-range field, and it sets where the ions near the interface end up, and so the interface's dipole. Melting eight pairs again in r²SCAN moved their mean barriers by up to 0.7 eV, and the standard errors leave that out.", "A stack has a gap if r²SCAN gives it over 0.3 eV at its one k-point. The others are averaged in, and the mean is unsound if they are the majority.", "By our own rule, a cell is partly crystallised if its cations' strongest Bragg peak is over half a perfect crystal's. Glassy ones have 0.15 to 0.4 of it, and some lie between.", "The hybrid's gaps of these glasses can miss those of real films by about 2 eV either way. Silica's is 9.9 eV against a measured 8.9 (Afanas'ev and Stesmans, 2000)."], "against_photoemission": "This very pair wasn't compared. In the check's Ta₂O₅ on Si, the barrier for holes is 0.53 eV above one group's measured value. This design may miss by another amount.", "this_stack": {"electron_barrier_ev": 1.658, "hole_barrier_ev": 2.854, "r2scan_gap_at_one_k_point_ev": 1.103}, "mean_of_all_stacks": {"electron_barrier_ev": 0.899, "hole_barrier_ev": 3.616, "percent_with_a_gap": 100.0}, "partly_crystallised": false, "strongest_bragg_peak_of_the_cations": 0.222, "mean_atom_of_the_channel_faces": {"bonds_to_insulator_anions": 2.0, "bonds_to_insulator_cations": 0.0, "bonds_along_the_face": 0.0, "share_with_under_four_bonds": 0.0}, "largest_force_left_ev_angstrom": 0.112, "quench_ps": 13.8, "structure_from_learned_potential": {"lattice_angstrom": [[10.88, 0.0, 0.0], [0.0, 10.88, 0.0], [0.0, 0.0, 32.337]], "sites_fractional": [["Si", 0.0121, 0.0524, 0.429], ["Si", 0.2334, 0.24, 0.4195], ["Si", 0.9851, 0.4842, 0.4221], ["Si", 0.2647, 0.78, 0.428], ["Si", 0.473, 0.9794, 0.4157], ["Si", 0.7739, 0.2803, 0.426], ["Si", 0.5309, 0.5343, 0.4152], ["Si", 0.7331, 0.739, 0.4223], ["Si", 0.1232, 0.3789, 0.3782], ["Si", 0.3685, 0.1261, 0.3768], ["Si", 0.1157, 0.8855, 0.3869], ["Si", 0.3694, 0.6364, 0.3811], ["Si", 0.6317, 0.378, 0.3794], ["Si", 0.8723, 0.1367, 0.3809], ["Si", 0.6239, 0.8742, 0.378], ["Si", 0.8765, 0.6285, 0.3809], ["Si", 0.0001, 0.2517, 0.3364], ["Si", 0.2419, 0.9976, 0.3376], ["Si", 0.0022, 0.7551, 0.3398], ["Si", 0.2518, 0.5038, 0.3378], ["Si", 0.5019, 0.2514, 0.3376], ["Si", 0.7516, 0.0033, 0.3383], ["Si", 0.4991, 0.75, 0.3362], ["Si", 0.7547, 0.503, 0.3367], ["Si", 0.125, 0.125, 0.2944], ["Si", 0.375, 0.375, 0.2944], ["Si", 0.125, 0.625, 0.2944], ["Si", 0.375, 0.875, 0.2944], ["Si", 0.625, 0.125, 0.2944], ["Si", 0.875, 0.375, 0.2944], ["Si", 0.625, 0.625, 0.2944], ["Si", 0.875, 0.875, 0.2944], ["Si", 0.0, 0.0, 0.2523], ["Si", 0.25, 0.25, 0.2523], ["Si", 0.0, 0.5, 0.2523], ["Si", 0.25, 0.75, 0.2523], ["Si", 0.5, 0.0, 0.2523], ["Si", 0.75, 0.25, 0.2523], ["Si", 0.5, 0.5, 0.2523], ["Si", 0.75, 0.75, 0.2523], ["Si", 0.125, 0.375, 0.2103], ["Si", 0.375, 0.125, 0.2103], ["Si", 0.125, 0.875, 0.2103], ["Si", 0.375, 0.625, 0.2103], ["Si", 0.625, 0.375, 0.2103], ["Si", 0.875, 0.125, 0.2103], ["Si", 0.625, 0.875, 0.2103], ["Si", 0.875, 0.625, 0.2103], ["Si", 0.0, 0.25, 0.1682], ["Si", 0.25, 0.0, 0.1682], ["Si", 0.0, 0.75, 0.1682], ["Si", 0.25, 0.5, 0.1682], ["Si", 0.5, 0.25, 0.1682], ["Si", 0.75, 0.0, 0.1682], ["Si", 0.5, 0.75, 0.1682], ["Si", 0.75, 0.5, 0.1682], ["Si", 0.125, 0.125, 0.1262], ["Si", 0.375, 0.375, 0.1262], ["Si", 0.125, 0.625, 0.1262], ["Si", 0.375, 0.875, 0.1262], ["Si", 0.625, 0.125, 0.1262], ["Si", 0.875, 0.375, 0.1262], ["Si", 0.625, 0.625, 0.1262], ["Si", 0.875, 0.875, 0.1262], ["Si", 0.0025, 0.9949, 0.0809], ["Si", 0.2519, 0.2492, 0.0844], ["Si", 0.0013, 0.5039, 0.0854], ["Si", 0.2486, 0.746, 0.0817], ["Si", 0.4983, 0.002, 0.088], ["Si", 0.7466, 0.2513, 0.084], ["Si", 0.5029, 0.496, 0.0812], ["Si", 0.7547, 0.7467, 0.084], ["Si", 0.1355, 0.3871, 0.0454], ["Si", 0.3753, 0.1165, 0.0442], ["Si", 0.1235, 0.8634, 0.0351], ["Si", 0.3731, 0.6168, 0.039], ["Si", 0.6302, 0.3716, 0.0366], ["Si", 0.8674, 0.1229, 0.0427], ["Si", 0.6203, 0.8763, 0.0489], ["Si", 0.8824, 0.6239, 0.0405], ["Si", 0.9884, 0.2751, 0.012], ["Si", 0.2869, 0.9653, 0.0011], ["Si", 0.0215, 0.7108, 0.9899], ["Si", 0.2391, 0.5065, 0.9923], ["Si", 0.515, 0.2151, 0.001], ["Si", 0.7254, 0.0023, 0.0033], ["Si", 0.4925, 0.7635, 0.0053], ["Si", 0.788, 0.4794, 0.9969], ["Ta", 0.1266, 0.617, 0.5117], ["O", 0.4377, 0.0322, 0.6825], ["O", 0.7828, 0.6816, 0.8799], ["O", 0.4886, 0.4902, 0.5428], ["O", 0.2455, 0.2333, 0.9008], ["O", 0.3625, 0.9282, 0.6121], ["O", 0.1972, 0.0192, 0.7027], ["O", 0.902, 0.8783, 0.8663], ["O", 0.8048, 0.3477, 0.8575], ["O", 0.3197, 0.7265, 0.8168], ["O", 0.3665, 0.848, 0.75], ["Hf", 0.96, 0.9489, 0.6066], ["O", 0.0793, 0.2002, 0.9808], ["O", 0.1628, 0.6855, 0.8829], ["Ta", 0.476, 0.2099, 0.6874], ["O", 0.9796, 0.219, 0.9061], ["Hf", 0.6875, 0.0356, 0.6604], ["O", 0.1332, 0.1393, 0.4361], ["Ta", 0.3891, 0.4009, 0.498], ["O", 0.1399, 0.5188, 0.8078], ["O", 0.7472, 0.5831, 0.6757], ["O", 0.626, 0.4069, 0.792], ["O", 0.4095, 0.5111, 0.7863], ["Hf", 0.8787, 0.3825, 0.9128], ["O", 0.3611, 0.5158, 0.8797], ["Hf", 0.2442, 0.7692, 0.6081], ["O", 0.6193, 0.6569, 0.7392], ["O", 0.7309, 0.0846, 0.5359], ["O", 0.9559, 0.7752, 0.6396], ["O", 0.5348, 0.3123, 0.8846], ["Ta", 0.3742, 0.3552, 0.8995], ["O", 0.5931, 0.1975, 0.6463], ["Hf", 0.935, 0.9007, 0.7982], ["O", 0.1503, 0.7315, 0.5556], ["O", 0.6224, 0.1207, 0.7192], ["Ta", 0.2136, 0.8571, 0.7283], ["O", 0.417, 0.7229, 0.5818], ["O", 0.4701, 0.2648, 0.5202], ["O", 0.9725, 0.0945, 0.5625], ["Ta", 0.4553, 0.3386, 0.7921], ["O", 0.7828, 0.7913, 0.4663], ["O", 0.263, 0.4196, 0.6967], ["O", 0.325, 0.2046, 0.651], ["Ta", 0.5572, 0.6094, 0.5732], ["O", 0.5522, 0.1731, 0.8018], ["O", 0.0884, 0.894, 0.7664], ["Ta", 0.7308, 0.8045, 0.7374], ["O", 0.2375, 0.5978, 0.63], ["O", 0.7767, 0.5457, 0.952], ["O", 0.4094, 0.2608, 0.7434], ["Ta", 0.6877, 0.8081, 0.8464], ["O", 0.7903, 0.7699, 0.797], ["Hf", 0.6253, 0.1955, 0.9201], ["O", 0.6216, 0.1061, 0.9827], ["O", 0.8817, 0.3823, 0.4374], ["Ta", 0.9138, 0.0521, 0.8783], ["O", 0.0031, 0.7172, 0.8159], ["Ta", 0.786, 0.3583, 0.8003], ["O", 0.8942, 0.7109, 0.7261], ["Hf", 0.5803, 0.132, 0.5021], ["O", 0.4788, 0.0082, 0.5288], ["O", 0.4869, 0.4684, 0.4582], ["O", 0.7583, 0.0911, 0.8985], ["O", 0.7273, 0.3144, 0.9423], ["Ta", 0.2382, 0.5745, 0.688], ["O", 0.8726, 0.8628, 0.5603], ["Ta", 0.9131, 0.6334, 0.6672], ["O", 0.5862, 0.7054, 0.9721], ["O", 0.2688, 0.5164, 0.5132], ["O", 0.7116, 0.9787, 0.8279], ["O", 0.9501, 0.7385, 0.9456], ["Ta", 0.1368, 0.1382, 0.9308], ["O", 0.9447, 0.0663, 0.4748], ["Ta", 0.283, 0.0381, 0.6529], ["O", 0.7351, 0.2269, 0.4716], ["O", 0.6362, 0.8486, 0.9012], ["O", 0.2072, 0.7288, 0.4711], ["O", 0.2966, 0.4325, 0.9534], ["O", 0.2328, 0.7957, 0.6726], ["O", 0.392, 0.8649, 0.9876], ["O", 0.5575, 0.7289, 0.8228], ["O", 0.9167, 0.5192, 0.6183], ["Hf", 0.0235, 0.6043, 0.767], ["O", 0.7925, 0.2018, 0.7795], ["Hf", 0.4506, 0.692, 0.7722], ["O", 0.1845, 0.6738, 0.7407], ["O", 0.8971, 0.4666, 0.7757], ["Hf", 0.7908, 0.7486, 0.5262], ["O", 0.5488, 0.5657, 0.6291], ["O", 0.9087, 0.3805, 0.9849], ["O", 0.0551, 0.5375, 0.4621], ["Ta", 0.6621, 0.067, 0.7759], ["O", 0.2909, 0.3065, 0.4607], ["O", 0.6297, 0.6336, 0.4338], ["O", 0.0453, 0.5562, 0.6948], ["O", 0.7782, 0.9058, 0.9702], ["O", 0.6109, 0.7639, 0.5443], ["Hf", 0.7362, 0.7456, 0.9394], ["Hf", 0.5056, 0.8994, 0.5739], ["O", 0.5995, 0.9018, 0.7616], ["O", 0.8597, 0.0447, 0.6443], ["Ta", 0.5746, 0.5538, 0.6879], ["Ta", 0.8768, 0.1559, 0.5216], ["O", 0.4151, 0.6222, 0.7049], ["O", 0.252, 0.0372, 0.9584], ["O", 0.9617, 0.0743, 0.8249], ["O", 0.3761, 0.8806, 0.4371], ["O", 0.5543, 0.3921, 0.6967], ["O", 0.5478, 0.0631, 0.4481], ["O", 0.8683, 0.3259, 0.5418], ["O", 0.1307, 0.6086, 0.9809], ["O", 0.7028, 0.8613, 0.6845], ["O", 0.0582, 0.9992, 0.9091], ["O", 0.3523, 0.3158, 0.8378], ["Ta", 0.2498, 0.5992, 0.8431], ["Ta", 0.9089, 0.4867, 0.5618], ["O", 0.9336, 0.629, 0.5237], ["O", 0.1412, 0.9563, 0.6188], ["O", 0.0739, 0.478, 0.5512], ["O", 0.9777, 0.516, 0.8925], ["O", 0.4626, 0.2449, 0.9543], ["Hf", 0.979, 0.6926, 0.8801], ["O", 0.8245, 0.9623, 0.7521], ["O", 0.7355, 0.5787, 0.56], ["O", 0.6293, 0.9587, 0.6099]]}, "structure_after_r2scan": {"lattice_angstrom": [[10.88, 0.0, 0.0], [0.0, 10.88, 0.0], [0.0, 0.0, 32.337]], "sites_fractional": [["Si", 0.0114, 0.049, 0.4263], ["Si", 0.2295, 0.2385, 0.4171], ["Si", 0.9821, 0.4823, 0.4187], ["Si", 0.2647, 0.7807, 0.4259], ["Si", 0.4712, 0.9796, 0.4136], ["Si", 0.7733, 0.2789, 0.4238], ["Si", 0.5285, 0.5322, 0.414], ["Si", 0.7299, 0.7373, 0.4196], ["Si", 0.1214, 0.3779, 0.3764], ["Si", 0.3667, 0.1263, 0.3756], ["Si", 0.115, 0.8845, 0.3858], ["Si", 0.3677, 0.6349, 0.3808], ["Si", 0.6292, 0.3765, 0.3787], ["Si", 0.8707, 0.1346, 0.3797], ["Si", 0.6218, 0.874, 0.3769], ["Si", 0.8746, 0.6287, 0.3794], ["Si", 0.9988, 0.2499, 0.3354], ["Si", 0.241, 0.997, 0.3368], ["Si", 0.0021, 0.7544, 0.3388], ["Si", 0.2515, 0.5032, 0.337], ["Si", 0.5009, 0.2506, 0.3368], ["Si", 0.7505, 0.0018, 0.3373], ["Si", 0.4979, 0.7483, 0.3356], ["Si", 0.753, 0.5016, 0.3361], ["Si", 0.125, 0.125, 0.2944], ["Si", 0.375, 0.375, 0.2944], ["Si", 0.125, 0.625, 0.2944], ["Si", 0.375, 0.875, 0.2944], ["Si", 0.625, 0.125, 0.2944], ["Si", 0.875, 0.375, 0.2944], ["Si", 0.625, 0.625, 0.2944], ["Si", 0.875, 0.875, 0.2944], ["Si", 0.0, 0.0, 0.2523], ["Si", 0.25, 0.25, 0.2523], ["Si", 0.0, 0.5, 0.2523], ["Si", 0.25, 0.75, 0.2523], ["Si", 0.5, 0.0, 0.2523], ["Si", 0.75, 0.25, 0.2523], ["Si", 0.5, 0.5, 0.2523], ["Si", 0.75, 0.75, 0.2523], ["Si", 0.125, 0.375, 0.2103], ["Si", 0.375, 0.125, 0.2103], ["Si", 0.125, 0.875, 0.2103], ["Si", 0.375, 0.625, 0.2103], ["Si", 0.625, 0.375, 0.2103], ["Si", 0.875, 0.125, 0.2103], ["Si", 0.625, 0.875, 0.2103], ["Si", 0.875, 0.625, 0.2103], ["Si", 0.0, 0.25, 0.1682], ["Si", 0.25, 0.0, 0.1682], ["Si", 0.0, 0.75, 0.1682], ["Si", 0.25, 0.5, 0.1682], ["Si", 0.5, 0.25, 0.1682], ["Si", 0.75, 0.0, 0.1682], ["Si", 0.5, 0.75, 0.1682], ["Si", 0.75, 0.5, 0.1682], ["Si", 0.125, 0.125, 0.1262], ["Si", 0.375, 0.375, 0.1262], ["Si", 0.125, 0.625, 0.1262], ["Si", 0.375, 0.875, 0.1262], ["Si", 0.625, 0.125, 0.1262], ["Si", 0.875, 0.375, 0.1262], ["Si", 0.625, 0.625, 0.1262], ["Si", 0.875, 0.875, 0.1262], ["Si", 0.0045, 0.9932, 0.081], ["Si", 0.2522, 0.2481, 0.0841], ["Si", 0.0012, 0.5029, 0.0852], ["Si", 0.2488, 0.7478, 0.0819], ["Si", 0.4999, 0.0001, 0.0878], ["Si", 0.7492, 0.2488, 0.0845], ["Si", 0.504, 0.4956, 0.0818], ["Si", 0.7559, 0.745, 0.0837], ["Si", 0.1296, 0.3813, 0.0449], ["Si", 0.3767, 0.115, 0.0438], ["Si", 0.1254, 0.8648, 0.0334], ["Si", 0.3763, 0.6205, 0.0405], ["Si", 0.6344, 0.3712, 0.0376], ["Si", 0.8673, 0.1179, 0.0429], ["Si", 0.6211, 0.8734, 0.0485], ["Si", 0.8835, 0.6222, 0.0389], ["Si", 0.9839, 0.2674, 0.0103], ["Si", 0.2909, 0.9663, 0.9991], ["Si", 0.0244, 0.709, 0.9886], ["Si", 0.2379, 0.5101, 0.9981], ["Si", 0.5245, 0.2129, 0.0038], ["Si", 0.7288, 0.9959, 0.003], ["Si", 0.4946, 0.7642, 0.004], ["Si", 0.7883, 0.4748, 0.9961], ["Ta", 0.1226, 0.6135, 0.5079], ["O", 0.4253, 0.0115, 0.6775], ["O", 0.7869, 0.6746, 0.8784], ["O", 0.4801, 0.4813, 0.5426], ["O", 0.2335, 0.2517, 0.901], ["O", 0.3446, 0.9306, 0.6017], ["O", 0.1789, 0.0151, 0.6999], ["O", 0.9073, 0.867, 0.8635], ["O", 0.8074, 0.3258, 0.8521], ["O", 0.3094, 0.6833, 0.8106], ["O", 0.347, 0.8503, 0.7529], ["Hf", 0.9445, 0.9345, 0.6041], ["O", 0.071, 0.1891, 0.9785], ["O", 0.1599, 0.604, 0.8679], ["Ta", 0.4624, 0.1909, 0.6823], ["O", 0.9757, 0.2071, 0.9039], ["Hf", 0.6723, 0.0148, 0.6579], ["O", 0.1305, 0.1379, 0.4341], ["Ta", 0.3856, 0.3967, 0.4961], ["O", 0.1359, 0.4896, 0.7918], ["O", 0.7394, 0.5632, 0.6744], ["O", 0.6154, 0.3853, 0.7928], ["O", 0.4125, 0.5023, 0.779], ["Hf", 0.8657, 0.3635, 0.9094], ["O", 0.374, 0.4855, 0.8795], ["Hf", 0.2355, 0.7663, 0.6036], ["O", 0.6116, 0.6375, 0.7377], ["O", 0.7279, 0.0789, 0.5335], ["O", 0.94, 0.7598, 0.6373], ["O", 0.4917, 0.254, 0.882], ["Ta", 0.3728, 0.3492, 0.912], ["O", 0.5862, 0.1807, 0.6434], ["Hf", 0.9238, 0.8853, 0.7963], ["O", 0.1407, 0.7295, 0.552], ["O", 0.6044, 0.0929, 0.7163], ["Ta", 0.2017, 0.8541, 0.726], ["O", 0.4082, 0.7148, 0.5793], ["O", 0.4659, 0.2585, 0.5171], ["O", 0.9644, 0.08, 0.5612], ["Ta", 0.442, 0.3241, 0.7847], ["O", 0.7803, 0.7894, 0.4637], ["O", 0.2572, 0.4123, 0.6905], ["O", 0.3146, 0.186, 0.6473], ["Ta", 0.5517, 0.6018, 0.5713], ["O", 0.5265, 0.1519, 0.7961], ["O", 0.0726, 0.8883, 0.7632], ["Ta", 0.7234, 0.7839, 0.7347], ["O", 0.217, 0.5994, 0.6281], ["O", 0.7717, 0.5396, 0.9514], ["O", 0.394, 0.2451, 0.7361], ["Ta", 0.682, 0.7915, 0.8464], ["O", 0.7799, 0.7543, 0.7957], ["Hf", 0.6134, 0.1722, 0.9179], ["O", 0.6245, 0.102, 0.9824], ["O", 0.8797, 0.3817, 0.4351], ["Ta", 0.9133, 0.0409, 0.8758], ["O", 0.9947, 0.698, 0.8117], ["Ta", 0.7761, 0.3375, 0.796], ["O", 0.8826, 0.6971, 0.723], ["Hf", 0.5796, 0.1293, 0.4992], ["O", 0.4808, 0.9988, 0.5226], ["O", 0.4866, 0.4646, 0.4572], ["O", 0.7573, 0.0817, 0.8963], ["O", 0.7017, 0.3125, 0.9317], ["Ta", 0.2314, 0.5678, 0.685], ["O", 0.8586, 0.8493, 0.558], ["Ta", 0.9032, 0.6144, 0.6638], ["O", 0.5896, 0.7048, 0.9714], ["O", 0.2666, 0.5167, 0.5096], ["O", 0.693, 0.9605, 0.8256], ["O", 0.9592, 0.7301, 0.9427], ["Ta", 0.1347, 0.1353, 0.9285], ["O", 0.945, 0.0573, 0.4724], ["Ta", 0.2684, 0.0176, 0.65], ["O", 0.7357, 0.2229, 0.4692], ["O", 0.6392, 0.8387, 0.9012], ["O", 0.2041, 0.7292, 0.4686], ["O", 0.3037, 0.4335, 0.961], ["O", 0.2486, 0.8116, 0.6684], ["O", 0.3953, 0.8655, 0.985], ["O", 0.5462, 0.7143, 0.8254], ["O", 0.9103, 0.5065, 0.6146], ["Hf", 0.01, 0.5851, 0.7621], ["O", 0.7684, 0.1796, 0.7752], ["Hf", 0.4503, 0.7014, 0.7718], ["O", 0.1652, 0.6755, 0.7327], ["O", 0.8799, 0.4513, 0.7701], ["Hf", 0.7819, 0.7364, 0.5225], ["O", 0.5445, 0.5626, 0.6275], ["O", 0.8971, 0.3651, 0.9818], ["O", 0.0555, 0.5355, 0.4581], ["Ta", 0.6414, 0.0458, 0.7734], ["O", 0.287, 0.3058, 0.458], ["O", 0.6277, 0.6315, 0.4321], ["O", 0.0344, 0.5384, 0.6921], ["O", 0.784, 0.9027, 0.9689], ["O", 0.6013, 0.7528, 0.5402], ["Hf", 0.7435, 0.7372, 0.9389], ["Hf", 0.4941, 0.8901, 0.5684], ["O", 0.5803, 0.871, 0.7601], ["O", 0.8444, 0.0269, 0.6426], ["Ta", 0.5641, 0.5408, 0.6862], ["Ta", 0.8755, 0.1461, 0.5192], ["O", 0.4057, 0.6179, 0.7006], ["O", 0.256, 0.0399, 0.9562], ["O", 0.9446, 0.064, 0.8213], ["O", 0.3754, 0.8813, 0.4358], ["O", 0.5409, 0.3781, 0.6925], ["O", 0.5491, 0.0657, 0.4444], ["O", 0.8707, 0.317, 0.5379], ["O", 0.1347, 0.6078, 0.9802], ["O", 0.6864, 0.8407, 0.6824], ["O", 0.0692, 0.9964, 0.9027], ["O", 0.314, 0.3322, 0.8209], ["Ta", 0.2655, 0.528, 0.8283], ["Ta", 0.9055, 0.4782, 0.5578], ["O", 0.9275, 0.6201, 0.5192], ["O", 0.1247, 0.9381, 0.6159], ["O", 0.071, 0.4748, 0.5475], ["O", 0.9573, 0.5008, 0.8905], ["O", 0.4678, 0.2508, 0.9583], ["Hf", 0.9902, 0.6697, 0.8758], ["O", 0.8057, 0.943, 0.7505], ["O", 0.7295, 0.5686, 0.5564], ["O", 0.6152, 0.9403, 0.6069]]}, "definitions": "The barrier for holes is the channel's valence edge less the insulator's, and that for electrons is the insulator's conduction edge less the channel's. By our own rule, the glass's valence edge passes over one filled level for every 20 anions, which in oxides usually puts it 0.2 to 0.7 eV under the highest, and with nitrogen can put it further. Its conduction edge passes over up to as many empty levels that are spread over fewer than ten atoms.", "run_times": ["r²SCAN and HSE06 on the channel's crystal in our DFT code (8 atoms): 26 s on 16 vCPUs (Intel Xeon).", "melt, quench and vibrations of the glass with PET-MAD, 6 runs (99 atoms): 2,014 to 2,420 s each on 4 vCPUs (AMD EPYC).", "r²SCAN relaxation of the glass in our DFT code, 6 runs (99 atoms): 110 to 450 s each on 16 vCPUs (AMD EPYC, Intel Xeon).", "levels of the glass in our DFT code, once with HSE06 and twice with dielectric-dependent PBE0, 6 runs (99 atoms): 310 to 580 s each on 16 vCPUs (AMD EPYC, Intel Xeon).", "melt and quench of the insulator on the channel with PET-MAD, 10 runs (213 atoms): 583 to 1,486 s each on 16 vCPUs (AMD EPYC, Intel Xeon).", "r²SCAN relaxation of the stack in our DFT code, 10 runs (213 atoms): 142 to 444 s each on 16 vCPUs (AMD EPYC, Intel Xeon)."]}